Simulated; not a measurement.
{"formula": "BaHo2CuO5", "space_group": "Pnma", "property": "the electronic and static permittivities, Born charges and optical vibrations at Γ", "method": {"name": "the dielectric response, starting from the crystal as relaxed in r²SCAN", "program": "Our DFT code and perhaps", "run_in": "r²SCAN, with PBEsol+U's ε∞", "as_run": ["Our DFT code calculated the vibrations at Γ and the Born charges in r²SCAN, from the forces and the Berry phases with atoms moved, for the relaxed crystal, in its magnetic order and averaged over that order's domains. Perturbation theory here doesn't take that functional with spin, so the electronic permittivity is PBEsol+U's, on the same structure. HSE06 gave no electronic permittivity. One of its runs stopped before its end. So PBEsol stood in, with a U of 7 eV on Cu. In our tests PBEsol+U's value was 8 to 34% above HSE06's in seven magnets, so it doesn't compare well with another crystal's in HSE06."], "by_quantity": ["birefringence: PBEsol+U, on the structure from r²SCAN, of the electrons alone, at long wavelengths; in size", "electronic permittivity: PBEsol+U, on the structure from r²SCAN", "refractive index: PBEsol+U, on the structure from r²SCAN, of the electrons alone, at long wavelengths"], "in_general": "Perturbation theory gives the electronic permittivity and, except in most magnets, the Born charges. Where it can't take the ground state's functional, another stands in. Harmonic vibrations give the ions' part. Against measurements, r²SCAN's electronic permittivity was typically 5% off (HSE06's 2%), at worst 31% high or 66% low, and the top frequency 3%. Across 120 crystals, r²SCAN's static permittivity was typically 4% off below 20, and 21% above. Our DFT code gives the electrons' response and force constants. A repeat uses VASP. Our own scripts take slopes where runs give only forces or Berry phases, impose symmetry and sum rules, find the modes, and apply Gonze and Lee's formulas.", "caveats": ["Our PAW files hold the 4f electrons of Ho in the core, as those of a trivalent ion, so its 4f moments and levels are left out unless a method treats that shell by name."]}, "structure": {"cell": {"a": 12.1, "b": 5.634, "c": 7.106}, "sites": [["Ba", "4c", 0.0951, 0.25, 0.0695], ["Ho", "4c", 0.2121, 0.25, 0.6152], ["Ho", "4c", 0.4258, 0.25, 0.8973], ["Cu", "4c", 0.3392, 0.25, 0.2839], ["O", "4c", 0.3994, 0.25, 0.5827], ["O", "8d", 0.0676, 0.5062, 0.6638], ["O", "8d", 0.2277, 0.0041, 0.3561]], "relaxed_in": "r²SCAN", "starting_structure": "a measured one from the Crystallography Open Database"}, "values": {"electronic_permittivity": "5.19 (in PBEsol+U, on the structure from r²SCAN)", "static_permittivity": 18.1, "refractive_index": "2.279 (in PBEsol+U, on the structure from r²SCAN)", "birefringence": "0.171 (in PBEsol+U, on the structure from r²SCAN)", "lowest_optical_vibration_at_Γ_in_cm⁻¹": "65 (in r²SCAN)", "highest_vibration_at_Γ_without_the_longitudinal_shift_in_cm⁻¹": "611 (in r²SCAN)", "highest_vibration_at_Γ_with_the_longitudinal_shift_in_cm⁻¹": 613}, "notes_on_the_results": {"notes": ["Our DFT code calculated the vibrations at Γ and the Born charges in r²SCAN, from the forces and the Berry phases with atoms moved, for the relaxed crystal, in its magnetic order and averaged over that order's domains. Perturbation theory here doesn't take that functional with spin, so the electronic permittivity is PBEsol+U's, on the same structure. HSE06 gave no electronic permittivity. One of its runs stopped before its end. So PBEsol stood in, with a U of 7 eV on Cu. In our tests PBEsol+U's value was 8 to 34% above HSE06's in seven magnets, so it doesn't compare well with another crystal's in HSE06.", "Electronic permittivity ε∞, with the ions held: 5.42 along a, 5.46 along b and 4.70 along c, with a mean of 5.19. Well below the gap and above the vibrations, the mean gives a refractive index of 2.279, and the birefringence is 0.171.", "Born charges in e, as means over directions, with their range over an element's sites: Ba +2.80, Ho +3.68 to +4.07, Cu +1.62, O −2.62 to −2.37.", "Static permittivity, with the ions free and the cell held: 17.3 along a, 18.2 along b and 18.7 along c, with a mean of 18.1. Of the 12.9 that the ions add to the mean, 2.12 comes from the vibration at 270 cm⁻¹ (kinetic energy 76% O and 17% Ho), 1.51 from that at 206 cm⁻¹ (42% O, 36% Cu and 22% Ho) and 1.18 from that at 297 cm⁻¹ (83% O). The lowest vibration that adds 0.1 or more is at 95 cm⁻¹ (54% Ba and 41% Ho), and adds 0.16. The polar vibrations' mean frequency, weighted by what each adds and taken over inverse squares, is 172 cm⁻¹.", "Optical vibrations at Γ, without the longitudinal shift, run from 65 to 611 cm⁻¹, and number 105. The lowest one's kinetic energy is 57% Ba and 34% Ho, and the highest one's 100% O. With the field that a long polar wave brings, the highest frequency in any direction is 613 cm⁻¹.", "For comparison, the crystal was relaxed again and calculated wholly in PBEsol, with a U of 7 eV on Cu. Its volume there is 1.5% smaller. That gives a mean electronic permittivity of 5.24 and a static one of 19.1, with the lowest vibration at 62 cm⁻¹."]}, "run_times": {"this_calculation": ["Our DFT code, r²SCAN finite-difference Γ-point phonons with their ground state (72 atoms, 16 k-points, spin-polarised): 4.8 h on 16 vCPUs (AMD EPYC).", "Our DFT code, r²SCAN single point with Berry-phase polarisation, 55 runs (72 atoms, 48 k-points, spin-polarised): 9.0 to 76 min each on 16 vCPUs, summing to 31 h.", "Our DFT code, HSE06 single point, unfinished (72 atoms, 8 k-points, spin-polarised): 5.0 h on 16 vCPUs (AMD EPYC).", "Our DFT code, PBEsol+U single point, 4 runs (72 atoms, spin-polarised): from 3.3 min (48 k-points) to 4.5 min (16 k-points) on 16 vCPUs, summing to 15 min.", "Our DFT code, PBEsol+U search for the lowest filling of the orbitals (72 atoms, 4 k-points, spin-polarised, light settings): 56 s on 4 vCPUs (Intel Xeon).", "Our DFT code, PBEsol+U single point with band energies, 3 runs (72 atoms, 48 k-points, spin-polarised): from 2.2 min (bands at 42 k-points) to 7.2 min (bands at 56 k-points) on 32 vCPUs, summing to 13 min.", "Our DFT code, PBEsol+U single point with band energies, 3 runs (72 atoms, 48 k-points, spin-polarised): from 5.8 min (bands at 25 k-points) to 16 min (bands at 16 k-points) on 16 vCPUs (Intel Xeon), summing to 30 min.", "Our DFT code, PBEsol+U DFPT permittivity and Born charges with their ground state (72 atoms, 16 k-points, 128-point k-mesh for the field's response in a reduced basis, spin-polarised): 24 min on 32 vCPUs (AMD EPYC).", "Our DFT code, PBEsol+U relaxation (72 atoms, 16 k-points, spin-polarised, 8 steps): 12 min on 16 vCPUs (AMD EPYC).", "Our DFT code, PBEsol+U DFPT Γ-point phonons, permittivity and Born charges with their ground state (72 atoms, 16 k-points, 128-point k-mesh for the field's response in a reduced basis, spin-polarised): 3.8 h on 32 vCPUs (AMD EPYC).", "Together these used 807 vCPU-hours."]}}